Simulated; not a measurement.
{"formula": "ErVO4", "space_group": "I4_1/amd", "property": "relaxed structure and ground state", "method": {"name": "AM05", "program": "VASP 6.6.1", "in_general": "The crystal is relaxed with density functional theory in VASP, a plane-wave PAW code, using AM05, a GGA functional, with spin. DFT starts from a learned potential's guess (PET-MAD or PET-OMat) where that lies near the starting structure, and from the starting structure too where the guess goes far. A few collinear magnetic orders are tried wherever a moment survives, and the relaxation keeps the starting symmetry unless such an order lowers it. All this is at 0 K, for perfectly ordered crystals, without zero-point energy, spin–orbit coupling, a Hubbard U or long-range dispersion forces. VASP gives the energies, forces and stresses, and our own optimiser moves the atoms and the cell, with the stress corrected for the finite cutoff.", "caveats": ["Holding 4f in the core can leave false steps in formation energy against La and Lu, which keep it in the valence. We haven't measured them in AM05. A frozen 4f shell overstates the lanthanides' contraction. In our r²SCAN tests against measured cells, insulators' volumes were typically 2% too large with Pr or Nd and 1 to 2% too small with Dy to Tm, against 0.5% too large with Y, La or Lu.", "Our PAW files hold the 4f electrons of Er in the core, as those of a trivalent ion, so its 4f moments and levels are left out unless a method treats that shell by name."]}, "notes": ["Er is calculated as trivalent, with its 4f electrons held in the core, so their moment and levels are left out.", "Holding 4f in the core can leave false steps in formation energy against La and Lu, which keep it in the valence. We haven't measured them in AM05. A frozen 4f shell overstates the lanthanides' contraction. In our r²SCAN tests against measured cells, insulators' volumes were typically 2% too large with Pr or Nd and 1 to 2% too small with Dy to Tm, against 0.5% too large with Y, La or Lu."], "values": {"volume_Å3_per_atom": 12.91, "density_g_per_cm3": 6.05, "band_gap_eV": 2.93, "least_direct_gap_eV": 2.93, "magnetic_order_without_4f_moments": "none"}, "structure": {"origin_choice": 2, "cell": {"a": 7.069, "c": 6.2}, "sites": [["Er", "4a", 0, 0.75, 0.125], ["V", "4b", 0, 0.25, 0.375], ["O", "16h", 0, 0.0647, 0.1989]], "relaxed_in": "AM05", "starting_structure": "a measured one from the Crystallography Open Database", "before_relaxation": {"space_group": "I4_1/amd", "origin_choice": 2, "cell": {"a": 7.098, "c": 6.272}, "sites": [["Er", "4a", 0, 0.75, 0.125], ["V", "4b", 0, 0.25, 0.375], ["O", "16h", 0, 0.063, 0.2]]}}, "measured": ["Measured at an unlisted temperature: a = 7.098 Å and c = 6.272 Å (Baglio and Sovers, Journal of Solid State Chemistry 3, 458, 1971; COD 1527109). The relaxed volume is 1.9% smaller. In the measured cell, the relaxed fractional coordinates put every atom within 0.02 Å of its measured place."], "notes_on_the_results": {"notes": ["Relaxed ErVO₄: space group I4_1/amd, 12 atoms in the primitive cell, 12.91 Å³ per atom, 6.05 g/cm³", "Neighbours: Er has 8 O (4 at 2.27 and 4 at 2.40 Å). V has 4 O at 1.71 Å [VO₄ tetrahedron, angles 100 to 114°]. O has 1 V at 1.71 Å and 2 Er at 2.27 and 2.40 Å. The shortest Er–V distance is 3.10 Å, Er–Er 3.86 Å and V–V 3.86 Å.", "Elemental O couldn't be calculated in AM05, so there is no formation energy.", "Magnetism: no moments survive from a start with parallel spins. Er's 4f moment is left out, since its 4f electrons are held in the core.", "Band gap (AM05): 2.93 eV, direct, at Γ. The valence bands are as high at a point near k = (0, 0, 0.21), to within 0.01 eV. Here k is in the reciprocal axes of the conventional cell."]}, "run_times": {"this_calculation": ["The learned potential PET-OMat, first guess at the structure, which DFT may not use (12 atoms): 9 s on 4 vCPUs (AMD EPYC).", "VASP, AM05 single point, 2 runs (12 atoms): 27 s (3×3×3 k-mesh, spin-polarised, light settings) and 56 s (5×5×5 k-mesh) on 16 vCPUs.", "The learned potential PET-OMat, finite-difference Hessian to precondition DFT's relaxation (12 atoms): 6 s on 4 vCPUs (AMD EPYC).", "VASP, AM05 relaxation (12 atoms, 3×3×3 k-mesh, 4 steps): 67 s on 16 vCPUs (AMD EPYC).", "VASP, AM05 single point with band energies (12 atoms, 4×4×4 k-mesh, bands at 69 k-points): 1.9 min on 16 vCPUs (AMD EPYC).", "Together these used 71 vCPU-minutes."]}}